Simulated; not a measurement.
{"formula": "Dy2Se3", "space_group": "Pnma", "property": "large polarons", "method": {"name": "r²SCAN, by Fröhlich's model and Feynman's solution of it, from the band masses, the Born charges and the vibrations at Γ", "program": "our DFT code", "known_error": "In our tests on six simple semiconductors and halides, the electrons' coupling lay within 20% of the value that follows from measurements in five (listed by Devreese, arXiv:cond-mat/0004497) and was half of it in CuCl (whose measured phonon we took from memory), and holes, edges of d or f bands and compounds of Pb, Bi or Po weren't tested; none of those tests used our PAW files with 4f in the core."}, "notes": ["Spin–orbit coupling is left out. Where an edge is made of the levels of Se, other than s levels, it can change that carrier's mass severalfold, and the other values change with the mass.", "With 4f held in the core, the band edges are those of the other electrons, and the real crystal may have a 4f level between them.", "Masses are in electron masses, at the polar phonons' energy from each band edge, and α is the Fröhlich coupling. The model leaves out short-range forces, which can trap a carrier whatever its α.", "The remaining notes are on the crystal's structure and ground state.", "A real form can lie above another if it is made at high pressure or temperature. DFT can also misrank two forms, as r²SCAN puts rutile above anatase, and hcp Co above bcc.", "Dy is calculated as trivalent, with its 4f electrons held in the core, so their moment and levels are left out. Its PAW file is pslibrary's, regenerated with an added f projector that was set by agreement with VASP."], "caution": "Some of these results are doubtful; see the notes after them.", "structure": {"cell": {"a": 11.095, "b": 4.008, "c": 10.974}, "sites": [["Dy", "4c", 0.0128, 0.25, 0.1871], ["Dy", "4c", 0.1931, 0.25, 0.5022], ["Se", "4c", 0.1186, 0.25, 0.944], ["Se", "4c", 0.2741, 0.25, 0.1947], ["Se", "4c", 0.4546, 0.25, 0.8738]], "relaxed_in": "r²SCAN", "starting_structure": "a calculated one from the Materials Project"}, "values": {"electron_frohlich_coupling": 0.959, "electron_polaron_binding_meV": 24, "electron_polaron_mass_m_e": 0.5, "hole_frohlich_coupling": 1.12, "hole_polaron_binding_meV": 28, "hole_polaron_mass_m_e": 0.62, "mean_longitudinal_polar_phonon_meV": 24}, "ground_state": {"method": "r²SCAN", "program": "our DFT code", "energy_above_hull_meV_per_atom": 25, "magnetic_order_without_4f_moments": "none"}, "notes_on_the_results": {"notes": ["ε∞ is 8.53 and ε₀ is 18.2, and 1/ε∞ − 1/ε₀, as a mean over directions, is 0.0623. The longitudinal polar modes that screen most lie between 22 and 26 meV.", "Electrons, at Γ: the conductivity mass is 0.42, and α uses ⟨√m⟩² = 0.42. Summed over the polar modes, α is 0.96, and with a mean phonon of 24 meV the length √(ħ/2mω) is 19.2 Å. The polaron is bound by 23.8 meV, and its mass is 0.50.", "Holes, at Γ: the conductivity mass is 0.48, and α uses ⟨√m⟩² = 0.57. Summed over the polar modes, α is 1.12, and with a mean phonon of 25 meV the length √(ħ/2mω) is 16.5 Å. The polaron is bound by 27.9 meV, and its mass is 0.62. With the band's anisotropy, the coupling is taken to add to the polaron's mass as α = 1.37 would in a round band. By direction and band, the masses run from about 0.24 to 1.7 or more, so one mass stands for them only roughly.", "With so narrow a calculated gap, ε∞ and a light band's mass can be far off, and the polarons' values with them.", "The remaining notes are on the crystal's structure and ground state.", "The crystal lies 25 meV per atom above another structure of this formula, one built by analogy with a form of Y₂Se₃, in space group Fddd.", "At its size, the gap in r²SCAN is typically 20 to 40% too narrow, by our tests, and can be under half the real one."]}, "run_times": {"this_property": ["Our DFT code, r²SCAN DFPT Γ-point phonons, permittivity and Born charges with their ground state (20 atoms, 90 k-points, 432-point k-mesh for the field's response in a reduced basis): 91 min on 16 vCPUs (Intel Xeon).", "Our DFT code, r²SCAN single point with band energies (20 atoms, 48 k-points, bands at 56 k-points): 23 s on 16 vCPUs (Intel Xeon).", "Together these used 24 vCPU-hours."]}}